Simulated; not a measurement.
{"formula": "Cr3Ir", "space_group": "Pm-3n", "property": "surface energy and work function", "of": {"face": "(1 0 0)", "terminations": ["Cr2Ir, with Cr at 1.18 Å beneath it as cut", "Cr, with Cr2Ir at 1.18 Å beneath it as cut"]}, "method": {"name": "r²SCAN on a slab", "program": "dft", "known_error": "In our r²SCAN tests on four faces of Fe and Ni, work functions were 0.25 to 1.0 eV too low, and Fe's mean surface energy matched measurement; other magnets' are untested."}, "notes": ["The slab was started in the crystal's magnetic order, and no other was tried at the face.", "The surface stress is rough: in our test on one face of a metal, it went from 0.8 to 1.9 N/m with the mesh and the thickness.", "The moments are sizes, for each element's outermost atoms, however deep those lie. Each is within a sphere whose radius is about 0.4 of its atom's shortest bond, so a change in that bond at the face changes the value by that alone.", "The cut breaks 40.5 Cr–Cr (2.36 to 2.90 Å) and 27.0 Cr–Ir (2.62 to 2.65 Å) bonds per nm², for the two new faces together.", "The slab's two sides differ, so its energy and stress are their means, and any pair of numbers is in the order of the terminations.", "The slab is bare and stoichiometric. A learned potential (PET-OMat) chose its cut and starting positions, from which r²SCAN relaxed it, with its middle held. A reconstruction may have been missed, and no other thickness was tried.", "The values leave out spin–orbit coupling.", "The remaining notes are on the crystal's structure and ground state.", "A real form can lie above another if it is made at high pressure or temperature. DFT can also misrank two forms, as r²SCAN puts rutile above anatase, and hcp Co above bcc.", "r²SCAN puts the magnetic metals Cr, Fe and Co too low in energy beside many of their compounds, so one that has been made can seem unstable, most of all where that element is among its competing phases.", "r²SCAN can give a metal moments that are too large, or that the real one lacks, and can choose the wrong order."], "caution": "The crystal's structure or ground state is in some doubt; see the notes after the results.", "values": {"mean_surface_energy_J_per_m2": 2.49, "work_function_eV": [4.57, 3.99], "mean_tensile_surface_stress_averaged_over_directions_N_per_m": -0.4, "outer_atoms_move_out_from_slab_middle_A": [{"Cr": {"least": -0.17, "greatest": 0.15}, "Ir": -0.06}, {"Cr": 0.02}], "moment_within_spheres_of_topmost_atoms_μB": [{"Cr": {"least": 2.66, "greatest": 3.09}}, {"Cr": 3.14}], "their_moment_within_spheres_in_the_crystal_μB": [{"Cr": 2.04}, {"Cr": 2.04}]}, "structure": {"cell": {"a": 4.716}, "sites": [["Cr", "6c", 0.25, 0, 0.5], ["Ir", "2a", 0, 0, 0]], "relaxed_in": "r²SCAN", "starting_structure": "a measured one from the Crystallography Open Database", "slab": {"atoms": 24, "thickness_A": 14.1, "surface_cell": {"a": 4.72, "b": 4.72, "gamma": 90.7}}}, "ground_state": {"method": "r²SCAN", "program": "dft", "energy_above_hull_meV_per_atom": 89, "magnetic_order": "antiferromagnetic"}, "notes_on_the_results": {"notes": ["Another cut of this face gives 2.52 J/m².", "The remaining notes are on the crystal's structure and ground state.", "Another structure of this formula, one built by analogy with a form of Mn₃Ir, in space group Cmcm, lies 7 meV per atom below the crystal.", "In its magnetic order, a distortion strains the crystal by up to 1.2%, which is averaged out in the structure that is given."]}, "run_times": {"this_property": ["The learned potential PET-OMat, first guess at the structure, which DFT may not use (8 atoms): 10 s on 4 vCPUs (AMD EPYC).", "The learned potential PET-OMat, screening and relaxations of candidate slabs, 3 runs (at most 96 atoms): from 47 s (1 face) to 1.8 min (8 faces) on 16 vCPUs, summing to 3.6 min.", "r²SCAN relaxation in a fixed cell, 6 runs (spin-polarised, cell with vacuum): from 15 min (32 atoms, 48 k-points, 6 steps) to 3.7 h (64 atoms, 24 k-points, 8 steps) on 16 vCPUs (AMD EPYC), summing to 7.6 h.", "r²SCAN single point, 10 runs (spin-polarised): from 3.1 min (8 atoms, 1,944 k-points) to 40 min (48 atoms, 81 k-points, cell with vacuum) on 16 vCPUs, summing to 2.9 h.", "r²SCAN single point, 2 runs (64 atoms, spin-polarised, cell with vacuum): 22 min (45 k-points) and 27 min (60 k-points) on 32 vCPUs (AMD EPYC).", "Together these used 195 vCPU-hours.", "These runs were for 6 cuts of its faces together."]}}